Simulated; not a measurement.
{"step": "cyclo[C(CHCH)CHCHCHCH]* + O* → cyclo[C(CHC)CHCHCHCH]* + OH*", "face": "Ni(111)", "about": "Part of a network of reactions for the thermal atomic layer deposition of Ni on itself. The slab was cut from the crystal at rev-vdW-DF2's lattice (a = 3.497 Å), and is 6.1 Å thick, with its lowest 50% of atoms held. It's a magnet in rev-vdW-DF2, with up to 0.7 μB on an atom, and the learned potentials that proposed its structures take no spin. In rev-vdW-DF2's tests of this slab with Cl, CO and an adatom, a finer k-mesh than the energies' moved an energy of adsorption by up to 0.01 eV (0.8%), a wider cell (where the site was the same) by 0.007 eV (0.4%), and more held layers by 0.01 eV (0.6%), where the percentages are of those energies' mean size. r²SCAN+rVV10 makes the clean slab a stronger magnet than rev-vdW-DF2 does (0.81 μB an atom against 0.65), and can stand apart on it: counted from CH₄ and H₂, it puts a C atom 0.48 eV higher, against at most 0.13 on the pure metals without spin.", "method": "Plane-wave PAW DFT in our DFT code. rev-vdW-DF2 made the structures and vibrations, from starts that learned potentials proposed, and r²SCAN+rVV10, optB88-vdW and RPBE are single points on those structures. optB88-vdW is close kin to rev-vdW-DF2, so their agreement shows little, and RPBE has no dispersion, so it binds large fragments too weakly. A star marks what is adsorbed. Each fragment is alone in its cell on a clean face, where a film that grows is crowded and rough. Energies are electronic, with no zero-point energy unless they say so. The slab is Ni64, with its lowest 32 atoms held, in a cell of 0.85 nm² by 22.5 Å, with a dipole correction. Its k-mesh is 2×2 shifted for structures and 3×3 shifted for energies, which are extrapolated from a Gaussian smearing of 0.2 eV. Each energy had a search for lower electronic states. rev-vdW-DF2's also tested for a magnet, and the other methods have spin only where it found one. Wavenumbers are with the slab held still, so by the reduced mass the stretch of a bond to one of its atoms is too low, by up to about half where that atom is much the lighter. Reactants and products are each at their lowest found, and apart, from runs that aren't among those timed here. Atoms count as bonded within 1.22 times the sum of their covalent radii plus 0.1 Å, and hollows of different stacking aren't told apart.", "search": "The learned potential PET-MAD began 18 scans and 40 guesses with the bonds half made, and refined the lowest, which it also tried at 24 other places. Another learned potential climbed from 32 copies of the lowest tops. DFT tried 2 of the lowest paths, and a lower one may exist. Moves between sites and conformers are taken to be faster than the step. One calculator jumped between all these structures, which is the likely cause of any warning on its trajectory's energy.", "known_errors": ["Against 15 barriers of small molecules on Ru, Rh, Ir and NiAl, derived from measurements (three are those of functionals that match molecular beams, one of them RPBE), the mean absolute error was 0.41 eV (46% of the mean size) in rev-vdW-DF2, 0.50 (55%) in r²SCAN+rVV10, 0.35 (39%) in optB88-vdW and 0.16 (18%) in RPBE. On average rev-vdW-DF2 put the 7 from the gas 0.56 eV (77%) too low, the 5 splittings on the surface 0.29 eV (31%) too low and the 3 recombinations 0.28 eV (22%) too high. In rev-vdW-DF2, 29 differences between them of over 0.2 eV (0.87 on average) were 58% off, and 86% had the right sign. So rev-vdW-DF2 missed our pass mark (0.2 eV and 25%, with differences under 50% off and 85% right in sign). RPBE met it. Trends between faces are barely tested. No measured case had a halogen, a precursor or a large ligand, or was on Mo or a silicide.", "A random 162 steps were searched again on PET-MAD alone, about three times as hard and from another seed. In rev-vdW-DF2 its top was over 0.1 eV lower (about 14% of a typical barrier) in 24, and that much higher in 11. Only 10 of the lower ones were converged saddles that lead to the products, and those were at most 0.5 eV lower.", "As a test of the program alone, VASP made r²SCAN+rVV10 single points on the same structures for 1099 steps of smaller fragments without spin. Its barriers differed from our DFT code's by a mean 0.004 eV (0.6% of their mean size), and by at most 0.03."], "outcome": "The top is a saddle that was converged on DFT's forces, with a negative curvature along its mode. DFT relaxations from its two sides gave the structures before and after it. Those could stop at 0.05 eV/Å, so either may be a shelf and no true minimum.", "top_above_the_reactants_eV": {"rev-vdW-DF2": 1.28, "r²SCAN+rVV10": 1.31, "optB88-vdW": 1.33, "RPBE": 1.4, "range": "0.12 eV, 9% of their mean size (0.05 eV without RPBE)"}, "reaction_energy_eV": {"rev-vdW-DF2": 0.19, "r²SCAN+rVV10": 0.08, "optB88-vdW": 0.18, "RPBE": 0.2, "range": "0.12 eV, 74% of their mean size (0.11 eV without RPBE)", "signs": "agree"}, "rates": {"about": "By transition-state theory, at kT/h over the highest in free energy of the top and the two sides, with no tunnelling, diffusion or count of equivalent paths. Where two fragments meet, a constant is per site, and is to be multiplied by both coverages. The adsorbate's atoms vibrate harmonically on a rigid slab, with imaginary modes and those under 50 cm⁻¹ raised to that, which understates the entropy of what is loosely bound.", "°C": [200, 300, 400], "forward": {"rev-vdW-DF2_zero_point_change_to_the_top_eV": -0.16, "rev-vdW-DF2_prefactor_over_the_top_at_300_°C_per_s": "1.0e+13", "log10_rate_constant_per_s": {"rev-vdW-DF2": [1.0, 3.1, 4.7], "r²SCAN+rVV10": [0.6, 2.8, 4.4], "optB88-vdW": [0.4, 2.7, 4.3], "RPBE": [-0.3, 2.0, 3.7], "range": [1.3, 1.1, 1.0], "range_without_RPBE": [0.6, 0.4, 0.4]}}, "backward": {"rev-vdW-DF2_zero_point_change_to_the_top_eV": -0.16, "rev-vdW-DF2_prefactor_over_the_top_at_300_°C_per_s": "5.7e+12", "log10_rate_constant_per_s": {"rev-vdW-DF2": [2.8, 4.6, 5.8], "r²SCAN+rVV10": [1.3, 3.4, 4.8], "optB88-vdW": [2.2, 4.1, 5.4], "RPBE": [1.6, 3.6, 5.0], "range": [1.5, 1.2, 1.0], "range_without_RPBE": [1.5, 1.2, 1.0]}}}, "in_rev-vdW-DF2": {"apart": {"cyclo[C(CHCH)CHCHCHCH]*": "C to 3 Ni; C to 1 Ni (×6)", "O*": "O to 3 Ni", "cyclo[C(CHC)CHCHCHCH]*": "C to 3 Ni; C to 1 Ni (×6)", "OH*": "O to 3 Ni"}, "along_the_path": {"before": {"eV_against_the_top_on_the_structures_mesh": -1.04, "parting_C1–H2_Å": 1.1, "forming_H2–O14_Å": 2.32, "bonded": "C to 2 Ni; C to 1 Ni (×6); O to 3 Ni"}, "top": {"eV_against_the_top_on_the_structures_mesh": 0.0, "parting_C1–H2_Å": 1.43, "forming_H2–O14_Å": 1.27, "bonded": "C to 3 Ni; C to 1 Ni (×6); O to 3 Ni"}, "after": {"eV_against_the_top_on_the_structures_mesh": -0.7, "parting_C1–H2_Å": 2.52, "forming_H2–O14_Å": 0.98, "bonded": "C to 3 Ni; C to 1 Ni (×6); O to 2 Ni"}}, "at_the_top": {"bonds_to_the_slab_Å": {"C1–Ni(s)": [1.87, 1.98, 2.01], "C3–Ni(s)": [2.04], "C5–Ni(s)": [2.08], "C6–Ni(s)": [2.06], "C8–Ni(s)": [2.08], "C10–Ni(s)": [2.01], "C12–Ni(s)": [2.14], "O14–Ni(s)": [1.87, 1.92, 2.09]}, "own_bonds_Å": {"C1–C3": 1.42, "C3–C5": 1.47, "C5–C6": 1.45, "C6–C8": 1.46, "C8–C10": 1.46, "C5–C12": 1.47, "C10–C12": 1.46}, "bader_charge_e": -1.38, "bader_charges_e": {"C1": -0.52, "C3": -0.08, "C5": -0.08, "C6": -0.12, "C8": -0.12, "C10": -0.11, "C12": -0.14, "O14": -0.96}, "work_function_eV": {"clean": 5.33, "with_it": 4.33}, "d_band_centre_of_the_bonded_atoms_when_clean_eV": -1.46, "moment_of_the_cell_μB": {"clean": 41.45, "with_it": 38.97}, "largest_move_of_a_slab_atom_Å": 0.14, "wavenumbers_cm-1": "1630i 78 134 184 281 298 303 342 354 373 423 446 476 551 556 566 654 686 694 765 790 803 841 873 909 941 958 1008 1112 1148 1169 1238 1275 1294 1314 1348 1378 3005 3033 3037 3057 3091", "structure_Å": "C1 0.00 0.00 1.33; H2 -0.75 1.16 1.68; C3 0.29 -1.21 2.01; H4 -0.41 -1.67 2.71; C5 1.66 -1.75 1.95; C6 2.89 -0.99 1.95; H7 2.95 0.06 2.27; C8 4.02 -1.91 2.01; H9 4.96 -1.66 2.52; C10 3.46 -3.27 2.05; H11 3.98 -4.12 2.49; C12 2.01 -3.18 1.99; H13 1.36 -3.93 2.45; O14 -1.30 2.26 1.35; Ni(s) -0.19 -1.50 0.05; Ni(s) -1.45 0.60 0.08; Ni(s) 1.09 0.76 0.01; Ni(s) 2.31 -1.37 0.01; Ni(s) 4.78 -1.47 0.13; Ni(s) 3.57 -3.57 0.06; Ni(s) 1.12 -3.62 0.10; Ni(s) -2.65 2.79 0.09; Ni(s) -0.11 2.90 0.04"}}, "run_times": ["a search for a fragment's poses with the learned potential PET-MAD (77 atoms): 748 s on 16 vCPUs (AMD EPYC).", "a search for a step's saddles with the learned potential PET-MAD (78 atoms): 1,845 s on 16 vCPUs (Intel Xeon).", "rev-vdW-DF2 search for a saddle and its ends in our DFT code, with the learned potential PET-MAD choosing the steps (78 atoms): 762 s on 16 vCPUs (AMD EPYC).", "rev-vdW-DF2 relaxation of a slab in our DFT code (64 atoms): 78 s on 16 vCPUs (AMD EPYC).", "rev-vdW-DF2 single point on a slab in our DFT code, with a search for lower electronic states, 3 runs (64 to 78 atoms): 145 to 182 s each on 16 vCPUs (AMD EPYC, Intel Xeon).", "r²SCAN+rVV10 single point on a slab in our DFT code, with a search for lower electronic states, 2 runs (64 to 78 atoms): 550 to 1,056 s each on 16 vCPUs (Intel Xeon).", "optB88-vdW single point on a slab in our DFT code, with a search for lower electronic states, 2 runs (64 to 78 atoms): 158 to 713 s each on 16 vCPUs (AMD EPYC, Intel Xeon).", "RPBE single point on a slab in our DFT code, with a search for lower electronic states, 2 runs (64 to 78 atoms): 150 to 316 s each on 16 vCPUs (AMD EPYC, Intel Xeon).", "searches for saddles and their ends with a learned potential, and not DFT (78 atoms): 15 s on one shared H100.", "rev-vdW-DF2 force constants of an adsorbate by finite differences in our DFT code, 3 runs (78 atoms): 522 to 1,939 s each on 16 vCPUs (AMD EPYC, Intel Xeon)."]}